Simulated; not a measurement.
{"formula": "NaAgRuF6", "space_group": "P-31c", "property": "refractive index and optical absorption", "method": {"name": "r²SCAN by independent particles, moved to HSE06's gap, without excitons, local fields, phonons or spin–orbit coupling", "program": "dft", "known_error": "We have no test on magnets, and in our tests on 54 other crystals with direct gaps over 1.2 eV, it missed the refractive index measured below the gap by 3% on average."}, "notes": ["The onsets share the error of HSE06's gap. In our one test on a magnet of a 4d or 5d metal HSE06's gap was about 2 eV wider than the measured one, and in 44 magnetic insulators of 3d metals it missed by 0.7 eV on average.", "The remaining notes are on the crystal's structure and ground state.", "r²SCAN can choose the wrong magnetic order, or give one to a crystal that really has none."], "caution": "Some of these results are doubtful; see the notes after them.", "values": {"refractive_index_at_long_wavelengths": 1.7, "electronic_permittivity": 2.9, "refractive_index_at_589_nm": 1.88, "refractive_index_at_589_nm_by_polarisation": {"across c": 1.9, "along c": 1.85}, "birefringence_at_long_wavelengths": 0.051, "birefringence_at_589_nm": 0.132, "abbe_number": null, "onset_of_direct_absorption_at_1_per_μm_eV": 2.18, "onset_above_band_gap_eV": 0.11, "onset_of_direct_absorption_at_10_per_μm_eV": 2.32, "direct_absorption_at_589_nm_per_μm": 0, "efficiency_of_an_ideal_solar_cell_0.5_μm_thick_by_direct_absorption_percent": 11.4}, "structure": {"cell": {"a": 5.648, "c": 9.503}, "sites": [["Na", "2c", "1/3", "2/3", 0.25], ["Ag", "2b", 0, 0, 0], ["Ru", "2d", "2/3", "1/3", 0.25], ["F", "12i", 0.0473, 0.3865, 0.6358]], "relaxed_in": "r²SCAN", "starting_structure": "a calculated one from the Alexandria database"}, "ground_state": {"method": "r²SCAN", "program": "dft", "energy_above_hull_meV_per_atom": 16, "magnetic_order": "ferromagnetic", "kind_of_order_is_decided_in_this_method": false}, "notes_on_the_results": {"notes": ["Every transition is moved up by 1.70 eV, which makes the least direct gap 2.16 eV, as in HSE06. The band gap in HSE06 is 2.07 eV, and without phonons nothing is absorbed between the two.", "The transition across r²SCAN's least direct gap, at Γ, is forbidden or nearly so: its Kane energy 2|p|²/m is under 0.01 eV. No transition at that point up to 3.0 eV higher has a mean Kane energy of 1 eV.", "Some polarisation reaches 1 per μm at 2.16 eV, and at 2.25 eV all of them do, a spread of 0.09 eV.", "Up to 9 eV, the mean ε₂, smoothed by 0.1 eV, has 5 peaks, of which the lowest in energy and the most prominent are 1.1 at 2.4 eV, 2.3 at 3.4 eV, 0.92 at 4.0 eV and 2.4 at 6.7 eV.", "The mean index doesn't rise from 656 nm to 486, where it is 1.80 and 1.57, so it has no Abbe number.", "Sunlight (AM1.5G) offers 13.0 mA/cm² above the band gap of 2.07 eV, of which a film 500 nm thick on a mirror, with no reflection at its front, absorbs 7.1 by direct transitions. With only the radiative loss of a perfect absorber with that gap, a film's efficiency would be 11.4%. That is as uncertain as the absorption near the edge.", "The shift exceeds the gap that it corrects, so the strength of the absorption near the edge is uncertain. Where that absorption is strong, the index is uncertain too, even at long wavelengths. In a magnet one shift for all transitions is crude, and those within an ion's own shell, which colour many such crystals, are missing. Its magnetic order, with its orbitals, has less symmetry than the given structure, and so adds to any difference between polarisations. Domains, or warmth, would average that part out.", "The order of its spins splits polarisations that the given structure makes alike, so the spread of the onsets is unsure, and the birefringence may owe something to that order.", "The remaining notes are on the crystal's structure and ground state.", "The magnetic order is undecided, since the lowest states are too close to rank with confidence.", "The gap depends on the order: in r²SCAN and on the same k-points, another state, with opposed spins and no net moment, has a gap that is 0.11 eV wider.", "A distortion to a lower symmetry strains the crystal by up to 0.9% and shifts atoms by up to 0.05 Å, which is averaged out in the structure that is given.", "Without a U, the gap in r²SCAN of a compound with moments on an open d shell can be several times too narrow.", "The ground state leaves out spin–orbit coupling, which is strong on Ru, and can change or remove the moments, and with them the order and any gap."]}, "run_times": {"this_property": ["HSE06 single point with band energies (18 atoms, 30 k-points, bands at 5 k-points, spin-polarised): 33 s on 16 vCPUs (AMD EPYC).", "r²SCAN single point with independent-particle optics (18 atoms, 144 k-points, 72-point k-mesh for the optics, 154 bands, k·p interpolation between the k-points, spin-polarised): 1.9 min on 16 vCPUs (Intel Xeon).", "r²SCAN single point with independent-particle optics (18 atoms, 144 k-points, 1 k-point for the optics, 32 empty bands, spin-polarised): 37 s on 16 vCPUs (Intel Xeon).", "Together these used 48 vCPU-minutes."]}}